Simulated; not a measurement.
{"formula": "Sr2ZrPt7Ge3", "space_group": "I-4m2", "property": "relaxed structure and formation energy", "method": {"name": "r²SCAN", "program": "our DFT code", "known_error": "On alloys and other crystals with few anions or none in our tests, it missed measured formation enthalpies by 0.05 eV per atom and volumes by 1.5% on average. Its competing phases and elements may have used any of our builds. Put on one zero, their energies agreed within 0.13 meV per atom in nine of ten, but about one magnetic run in fifty ended in another state."}, "notes": ["A learned potential took the relaxation's first steps, and DFT finished it. No distortion of lower symmetry was looked for, except any that an order of spins or orbitals brings, so the crystal may be unstable against one.", "The values with spin–orbit coupling rest on a further run, with no atom moved. All the others leave it out. In our tests on six compounds, our DFT code and VASP differed by 0.01 eV per atom on average in the coupling's effect on the formation energy.", "The hull is built from a list of measured and predicted phases of these elements, in the same method. Most of those were relaxed by a learned potential and then loosely by DFT, which in a few left the potential's cell as it was.", "In our tests the cohesive energies of 22 transition metals missed by 0.4 eV per atom on average, and a compound carries its elements' errors in proportion.", "The states at the Fermi level are averaged over about 0.1 eV.", "A label such as Pt1 counts that element's sites, in the structure's order.", "Our list of phases has no other structure of this formula, so none was compared."], "structure": {"cell": {"a": 4.119, "c": 29.263}, "sites": [["Sr", "4e", 0, 0, 0.1651], ["Zr", "2a", 0, 0, 0], ["Pt", "2b", 0, 0, 0.5], ["Pt", "4e", 0, 0, 0.2967], ["Pt", "4f", 0, 0.5, 0.0672], ["Pt", "4f", 0, 0.5, 0.5675], ["Ge", "2c", 0, 0.5, 0.25], ["Ge", "4e", 0, 0, 0.3828]], "relaxed_in": "r²SCAN", "before_relaxation": {"source": "a calculated one, made by putting other elements into a structure from the Materials Project or the Crystallography Open Database and relaxing it with the learned potential PET-OMat", "space_group": "I-4m2", "cell": {"a": 4.174, "c": 29.153}, "sites": [["Sr", "4e", 0, 0, 0.1646], ["Zr", "2a", 0, 0, 0], ["Pt", "2b", 0, 0, 0.5], ["Pt", "4e", 0, 0, 0.2957], ["Pt", "4f", 0, 0.5, 0.0674], ["Pt", "4f", 0, 0.5, 0.5675], ["Ge", "2c", 0, 0.5, 0.25], ["Ge", "4e", 0, 0, 0.3823]]}}, "values": {"formation_energy_eV_per_atom": -0.945, "energy_above_hull_meV_per_atom": 3, "cohesive_energy_eV_per_atom": 5.61, "band_gap_eV": 0.0, "states_at_fermi_level_per_eV_per_atom": 0.37, "unenhanced_sommerfeld_coefficient_mJ_per_K2_per_mol_of_atoms": 0.87, "density_g_per_cm3": 12.37, "volume_Å3_per_atom": 19.1, "magnetic_order": "none", "formation_energy_with_spin_orbit_eV_per_atom": -0.911, "band_gap_with_spin_orbit_eV": 0.0, "states_at_fermi_level_with_spin_orbit_per_eV_per_atom": 0.38, "dimensions_of_bonding": 3, "is_polar": false, "nearest_neighbours_Å": {"Pt–Ge": 2.47, "Pt–Pt": 2.85, "Zr–Pt": 2.85, "Sr–Pt": 3.12}, "neighbours": {"Sr": "8 Pt (4 at 3.12, 2 at 3.52 and 2 at 3.53 Å) and 6 Ge at 3.23 Å", "Zr": "12 Pt (8 at 2.85 and 4 at 2.91 Å) [cuboctahedron]", "Pt1": "8 Pt at 2.85 Å and 4 Zr at 2.91 Å [cuboctahedron]", "Pt2": "3 Ge (2 at 2.47 and 1 at 2.52 Å) and 4 Sr at 3.12 Å", "Pt3 and Pt4": "2 Ge at 2.52 to 2.53 Å (109° apart), 2 Zr at 2.85 Å, 6 Pt at 2.85 to 2.91 Å and 2 Sr at 3.52 to 3.53 Å", "Ge1": "4 Pt at 2.47 Å and 4 Sr at 3.23 Å", "Ge2": "5 Pt (3 at 2.52 and 2 at 2.53 Å) and 4 Sr at 3.23 Å"}, "lowest_mixture_of_other_formulas": [{"formula": "SrPt2Ge2", "space_group": "P2_1/c", "share_of_atoms": 0.577, "formation_energy_eV_per_atom": -0.858, "structure_is_by_analogy": true}, {"formula": "ZrPt3", "space_group": "P6_3/mmc", "share_of_atoms": 0.308, "formation_energy_eV_per_atom": -1.119, "structure_is_from": "the Materials Project"}, {"formula": "SrPt2", "space_group": "Fd-3m", "share_of_atoms": 0.115, "formation_energy_eV_per_atom": -0.946, "structure_is_from": "the Materials Project"}], "energy_above_that_mixture_meV_per_atom": 3}, "notes_on_the_results": {"notes": ["The formation energy is relative to fcc Sr (ferromagnetic in r²SCAN, unlike the real metal; the moments lower that metal by about 8 meV per Sr atom), ω-Zr (lower in r²SCAN than its usual form), fcc Pt and diamond Ge.", "No lower state came from starting with parallel spins."]}, "run_times": {"relaxation_and_ground_state": ["The learned potential PET-MAD, first guess at the structure, which DFT may not use (13 atoms): 15 s on 4 vCPUs (AMD EPYC).", "Our DFT code, r²SCAN single point, 5 runs (13 atoms): from 17 s (144 k-points, light settings) to 39 s (400 k-points) on 4 vCPUs (AMD EPYC), summing to 2.4 min.", "Our DFT code, r²SCAN relaxation, 2 runs (13 atoms): 23 s (243 k-points, 6 steps) and 24 s (400 k-points, 4 steps) on 16 vCPUs (AMD EPYC).", "Our DFT code, r²SCAN single point with band energies (13 atoms, 200 k-points, bands at 106 k-points): 25 s on 16 vCPUs (AMD EPYC).", "Our DFT code, r²SCAN single point with density of states (13 atoms, 81 k-points, 648-point k-mesh for the density of states): 16 s on 16 vCPUs (AMD EPYC).", "Our DFT code, r²SCAN+SOC single point with density of states (13 atoms, 81 k-points, 648-point k-mesh for the density of states): 49 s on 16 vCPUs (AMD EPYC).", "Together these used 47 vCPU-minutes."]}}